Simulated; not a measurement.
{"title": "Selective deposition: binding and first reactions of Mo(PhEt)₂ [bis(ethylbenzene)molybdenum] on methylated amorphous SiO₂ (a model of SiOCH), with 2.8 Si–CH₃ and 1.4 OH per nm²", "notation": "A star marks what is bound to the surface. ·H marks a molecule or ligand that has taken up a hydrogen. PhEt is ethylbenzene.", "series": [{"series": "Selective deposition: Mo(PhEt)₂ [bis(ethylbenzene)molybdenum] on each surface", "what_changes": "the surface"}, {"series": "Selective deposition: each precursor on methylated amorphous SiO₂ (a model of SiOCH), with 2.8 Si–CH₃ and 1.4 OH per nm²", "what_changes": "the precursor"}], "method": {"slab": "The slab was cut from a glass that the learned potential PET-MAD-S 1.6 quenched from the melt, and that r²SCAN+rVV10 relaxed to zero stress. Its lower part is held, and the cut bonds there are capped with H or OH. That potential chose which silanols to condense, and CH₃ then took the place of four of the six OH that were left. One OH lies in the open, and the other is sheltered, on a Si that also bears a CH₃. r²SCAN+rVV10 relaxed that, and found none of a learned potential's annealed forms lower. For this record DFT relaxed all but the 34 held atoms of the slab's 109 (Si₂₉C₄H₂₀O₅₆), in a periodic cell of 12.05 by 12.04 Å at 91° (1.45 nm²) that is 35 Å high.", "dft": "Plane-wave PAW DFT, with a cutoff of 540 eV (around which the plane waves fade out), the Γ point alone, Gaussian smearing of 0.01 eV and a dipole correction. Each gas is one molecule in a box, at the same cutoff. Structures were converged on r²SCAN+rVV10's own forces, to 0.03 eV/Å unless a doubt says otherwise, by our optimiser, in which a learned potential only chooses the next point. Each energy is then a single point with a search for lower electronic states, magnetic ones included. The values in HSE06-D3(BJ), optB88-vdW, rev-vdW-DF2 and ωB97M-V are such single points on r²SCAN+rVV10's structures, and not those methods' own minima or saddles.", "search_for_poses": "Poses of the whole molecule were proposed by the learned potential PET-MAD-S 1.6.0 and another learned potential, from 240 starts and by brief heating. DFT relaxed 7 of the lowest. The bound state is the lowest that stayed whole, of those and of the reactions' own starts, and a lower one may exist.", "search_for_reactions": "The sorts of reaction were chosen by rule, from the molecule's groups and the face's sites. Each was searched with the potential PET-MAD (PET-MAD-S 1.6, learned from r²SCAN without spin), with D3(BJ) added, from many docked starts at a few sites of each kind and from the lowest poses, by climbing from half-made bonds and by driving them. A second search with a learned potential proposed further paths. DFT followed the likeliest paths of the likeliest sorts, going by their tops and by how firmly their products are held. A product is its own path's, and a lower one may lie at another site. A saddle has a negative curvature in DFT, and was followed down on both sides. No barrier was searched for between the gas, the bound state and a path's own start. A lower path, or another reaction altogether, may exist.", "warnings": "The optimiser's points go through the program's interface for dynamics, which can warn of a trajectory's energy whenever the search jumps to an unrelated structure. A real change of electronic state at a given structure shows against its single point, and is then listed as a doubt.", "states": "All of these are r²SCAN+rVV10's, unless a key names another method. An atom's number is its place in the cell, and a bonded neighbour is any atom within about 1.3 times the sum of the covalent radii, which at a saddle can be a mere contact. Energies count from the surface before the step, with any arriving gas far away. An imaginary wavenumber is from DFT's curvature along a direction that the optimiser's model gave, so its size is a lower limit. A slab's gap and edges are those of the whole thin slab at its k-points, surface states and underside included, so they aren't the material's own. Where a molecule has no bound empty level, its LUMO is a state of its box. The dipole is the whole cell's, and is positive where its positive end is on top. Lists of vibrations hold the other atoms still, and so can give a smaller imaginary one. Positions are those of the molecule and the atoms that hold it, with the vacuum along +z."}, "known_errors": ["This method's transition states missed our check against measurements: r²SCAN+rVV10 put 18 of 19, mostly of small molecules on silicon and metals, lower against the gas than experiments do, and was off by 0.38 eV on average (76% of their mean size, or 3.7 decades in a rate at 250 °C), and rev-vdW-DF2 by 0.30 eV (59%). A second check judged r²SCAN+rVV10's mean errors by pass marks that we fixed beforehand. Its measurements are mostly of small molecules, and its desorptions mostly of weakly bound ones, near 200 K. The 55 free-energy barriers to desorption from metals were 22% off, mostly too high, which passes, but is no better than guessing one value for all (rev-vdW-DF2 was 30% off, mostly too low, and misses). Without Au and Ag r²SCAN+rVV10's error is 32%, which would miss. The 31 on bare oxides and graphite were 18% off, which passes (rev-vdW-DF2 was 29% off, and misses). The 20 prefactors of desorption were 1.5 decades off, mostly too high, which only just passes, but is no better than guessing one value for all. The 16 free-energy barriers to a first reaction on metals were 26% off, mostly too low, which misses (rev-vdW-DF2 was 26% off, mostly too low, and misses). The 14 free-energy barriers to a layer's decomposition on metals were 51% off, mostly too high, which misses, and is no better than guessing one value for all (rev-vdW-DF2 was 50% off, and misses). The worst was four times too high, in a perfect layer that left its fragments no free site, and 3 more layers gave no value. The 10 chances that a precursor reacts at a collision were 4.2 decades off, too high in 8, which misses, and is no better than guessing one value for all (rev-vdW-DF2 was 4.0 decades off, too high in 8, and misses). About half of those references are our estimates from the dose that saturates a face, whereas the calculation is for its best site. The 12 chances that H₂ or CH₄ reacts at a collision with a metal were 1.6 decades off, too high in 12, which passes (rev-vdW-DF2 was 1.0 decades off, too high in 10, and passes). The 43 full layers' densities were 27% off, which misses. On metals the outcome was right for 42 of 43 molecules that react on heating, and 18 of 27 that leave whole, which misses. Another 5 of its slowest cases hadn't ended. No rate was checked for a precursor of Mo, Ru or Hf, on a native oxide, or for any precursor on a layer.", "In r²SCAN+rVV10, 39 bound states moved by 0.02 eV on average (1% of the binding), and by 0.2 eV at most. The tops of 34 fastest reactions moved by 0.11 eV (11% of the barrier): four were lower by 0.1 to 0.5 eV, and three were higher, the worst by 0.8 and 1.2 eV. Once a slower reaction's top fell by 0.5 eV, which made it the fastest. Both searches share their potentials and their rules for sites, so they can miss the same path.", "Outside the rates, energies are electronic ones, extrapolated to no smearing, with no zero-point, thermal or entropy terms and no spin–orbit coupling. They hold for this slab and coverage, and the slab's size wasn't varied for this case.", "The face is one ideal slab, without steps, defects or impurities other than any that its description names, and it carries one such molecule in each cell.", "These are calculated steps on ideal slabs, and no forecast of whether or where a film grows, even where the methods agree. A rule that we built on such steps called 22 of 50 published cases of selective deposition rightly (44%), where always saying “no selectivity” gets 25.", "The SiOCH slab may not be in its lowest form. "], "doubts": ["This is one patch of 1.5 nm² of one glass, whose sites differ from each other and from other patches'. It has strained small rings, and hollows about 5 Å deep. Its methyls are all on top, where a real low-k film also has them inside, and often pores."], "binding": {"value": {"quantity": "adsorption energy, which is negative where it binds. With its sign turned it's the barrier to desorption, if none lies in the way of adsorption", "eV": {"r²SCAN+rVV10": -0.9, "HSE06-D3(BJ)": -0.99, "optB88-vdW": -1.1, "rev-vdW-DF2": -0.8, "ωB97M-V": -0.99}, "agreement": "The slab's 5 methods with dispersion agree on the sign, and span 0.30 eV, or 33% of r²SCAN+rVV10's value."}, "relaxed_poses_above_the_lowest_in_r²SCAN+rVV10_eV": "0.00, 0.06, 0.06, 0.08, 0.10, 0.12, 0.18. These are the relaxations' own energies, before any search for a lower magnetic state.", "held_by": "no bond or hydrogen bond, going by distances", "shortest_distances_Å": {"its Mo to the face's H": 2.75}, "states": {"the surface alone": {"bonded_neighbours_Å": {"H107": "O106 0.96"}, "bader_charges_e": {"H107": 0.61}, "gap_eV": {"r²SCAN+rVV10": 6.29, "HSE06-D3(BJ)": 7.33}, "band_edges_from_the_vacuum_eV": {"r²SCAN+rVV10": {"highest_filled": -7.73, "lowest_empty": -1.43}, "HSE06-D3(BJ)": {"highest_filled": -8.57, "lowest_empty": -1.24}}, "dipole_e_Å": -0.13}, "the free molecule": {"bonded_neighbours_Å": {"Mo110": "12 C at 2.27 to 2.28", "C135": "H145 1.08, C136 1.42, C134 1.42, Mo110 2.28"}, "bader_charges_e": {"Mo110": 1.01, "C135": -0.11}, "homo_lumo_gap_eV": {"r²SCAN+rVV10": 1.87, "HSE06-D3(BJ)": 2.75}}, "the bound molecule": {"bonded_neighbours_Å": {"H107": "O106 0.98", "Mo110": "12 C at 2.26 to 2.31", "C135": "H145 1.08, C134 1.42, C136 1.42, Mo110 2.30"}, "bader_charges_e": {"H107": 0.61, "Mo110": 0.98, "C135": -0.13, "sum over the atoms from the gas": 0.06}, "gap_eV": {"r²SCAN+rVV10": 1.96, "HSE06-D3(BJ)": 2.8}, "dipole_e_Å": 0.12}}, "vibrations": {"method": "r²SCAN+rVV10, harmonic, with imaginary wavenumbers written as negative", "moving_atoms": "C16H20Mo", "zero_point_energy_less_the_reactants_eV": 0.05, "wavenumbers_per_cm": [3174, 3167, 3166, 3161, 3157, 3153, 3147, 3142, 3139, 3127, 3108, 3102, 3091, 3088, 3071, 3069, 3020, 3017, 3016, 3013, 1545, 1527, 1505, 1498, 1493, 1488, 1485, 1480, 1475, 1472, 1467, 1464, 1430, 1427, 1419, 1403, 1395, 1392, 1342, 1333, 1330, 1327, 1268, 1257, 1216, 1212, 1161, 1156, 1150, 1140, 1095, 1086, 1076, 1069, 1026, 1023, 1020, 1015, 1002, 998, 971, 969, 946, 923, 921, 900, 886, 865, 846, 842, 824, 812, 795, 785, 773, 762, 674, 667, 644, 609, 591, 568, 504, 469, 460, 441, 432, 391, 375, 358, 347, 342, 330, 322, 250, 235, 228, 221, 172, 146, 118, 104, 85, 81, 75, 57, 53, 46, 29, 23, 17]}, "positions_Å": "O106 11.35 0.96 15.74; H107 11.31 0.47 16.58; Mo110 11.60 -0.54 19.13; C111 15.63 -2.88 18.14; C112 14.11 -2.79 18.35; C113 13.68 -1.42 18.78; C114 13.55 -1.10 20.15; C115 13.19 0.21 20.57; C116 12.98 1.22 19.60; C117 13.14 0.92 18.23; C118 13.48 -0.39 17.82; H119 15.92 -3.88 17.82; H120 15.95 -2.17 17.37; H121 16.16 -2.65 19.06; H122 13.80 -3.52 19.10; H123 13.60 -3.06 17.42; H124 13.69 -1.88 20.89; H125 13.07 0.43 21.62; H126 12.71 2.22 19.91; H127 12.99 1.69 17.48; H128 13.60 -0.62 16.77; C129 9.38 -4.67 18.37; C130 10.64 -3.81 18.50; C131 10.29 -2.39 18.85; C132 10.22 -1.97 20.20; C133 9.83 -0.66 20.54; C134 9.50 0.27 19.52; C135 9.55 -0.14 18.17; C136 9.95 -1.46 17.84; H137 9.63 -5.70 18.11; H138 8.82 -4.68 19.31; H139 8.73 -4.28 17.59; H140 11.19 -3.82 17.56; H141 11.30 -4.22 19.27; H142 10.50 -2.67 20.99; H143 9.81 -0.35 21.58; H144 9.21 1.28 19.78; H145 9.27 0.56 17.39; H146 10.00 -1.77 16.79"}, "reactions": [{"sort": "addition of the face's O–H to its PhEt ligand and its Mo", "equation": "O–H* + Mo(PhEt)₂ → O–Mo(PhEt)(PhEt·H)*", "reacting_bonds": {"where_the_path's_search_began": "at an OH bonded to one Si, with that group's own hydrogen", "bonds_to_form": ["H107–C116", "Mo110–O106"], "bonds_to_break": ["O106–H107"], "bonds_free_to_break_or_stay": ["Mo110–C116"]}, "outcome": "Two saddles were found on the path.", "doubts": ["Some of these results are doubtful; see the notes after them."], "values": [{"quantity": "barrier, from the bound molecule to the highest saddle", "eV": {"r²SCAN+rVV10": 1.45, "HSE06-D3(BJ)": 1.57, "optB88-vdW": 1.35, "rev-vdW-DF2": 1.4, "ωB97M-V": 1.72}, "agreement": "The slab's 5 methods with dispersion span 0.37 eV, or 26% of r²SCAN+rVV10's value."}, {"quantity": "energy of the highest saddle, from the reactants apart", "eV": {"r²SCAN+rVV10": 0.55, "HSE06-D3(BJ)": 0.57, "optB88-vdW": 0.24, "rev-vdW-DF2": 0.6, "ωB97M-V": 0.73}, "agreement": "The slab's 5 methods with dispersion agree on the sign, and span 0.49 eV, or 89% of r²SCAN+rVV10's value."}, {"quantity": "reaction energy with all the products on the surface, from the reactants apart", "eV": {"r²SCAN+rVV10": -0.58, "HSE06-D3(BJ)": -0.5, "optB88-vdW": -0.89, "rev-vdW-DF2": -0.47, "ωB97M-V": -0.58}, "agreement": "The slab's 5 methods with dispersion agree on the sign, and span 0.42 eV, or 72% of r²SCAN+rVV10's value."}], "states": [{"state": "the path's start", "is": "a minimum", "energy_eV": -0.81, "lengths_Å": {"H107–C116": 2.53, "Mo110–O106": 3.71, "O106–H107": 0.98, "Mo110–C116": 2.31}, "bonded_neighbours_Å": {"O106": "H107 0.98, Si71 1.61", "H107": "O106 0.98", "Mo110": "12 C at 2.27 to 2.31", "C116": "H126 1.08, C115 1.41, C117 1.42, Mo110 2.31"}, "bader_charges_e": {"O106": -1.48, "H107": 0.6, "Mo110": 0.97, "C116": -0.12, "sum over the atoms from the gas": 0.07}, "gap_eV": {"r²SCAN+rVV10": 1.95, "HSE06-D3(BJ)": 2.78}, "dipole_e_Å": 0.17}, {"state": "saddle 1", "is": "a saddle", "energy_eV": 0.55, "lengths_Å": {"H107–C116": 2.2, "Mo110–O106": 2.78, "O106–H107": 0.97, "Mo110–C116": 2.89}, "angles_deg": {"O106–H107–C116": 133, "Mo110–C116–H107": 66, "H107–O106–Mo110": 83, "C116–Mo110–O106": 63}, "imaginary_wavenumber_per_cm": 80, "bonded_neighbours_Å": {"O106": "H107 0.97, Si71 1.62", "H107": "O106 0.97", "Mo110": "10 C at 2.19 to 2.38", "C116": "H126 1.08, C117 1.37, C115 1.44"}, "bader_charges_e": {"O106": -1.48, "H107": 0.61, "Mo110": 1.13, "C116": -0.06, "sum over the atoms from the gas": 0.06}, "gap_eV": {"r²SCAN+rVV10": 1.49, "HSE06-D3(BJ)": 2.29}, "dipole_e_Å": -0.16, "other_bonds_since_the_reactants": "Mo110–C117 parted"}, {"state": "intermediate 1", "is": "a minimum", "energy_eV": 0.29, "lengths_Å": {"H107–C116": 1.97, "Mo110–O106": 2.27, "O106–H107": 1.0, "Mo110–C116": 3.13}, "other_bonds_since_the_reactants": "Mo110–C117 parted"}, {"state": "saddle 2", "is": "a saddle", "energy_eV": 0.49, "lengths_Å": {"H107–C116": 1.45, "Mo110–O106": 2.19, "O106–H107": 1.18, "Mo110–C116": 3.07}, "angles_deg": {"O106–H107–C116": 148, "Mo110–C116–H107": 59, "H107–O106–Mo110": 98, "C116–Mo110–O106": 55}, "imaginary_wavenumber_per_cm": 1032, "bonded_neighbours_Å": {"O106": "H107 1.18, Si71 1.61, Mo110 2.19", "H107": "O106 1.18", "Mo110": "O106 2.19, 10 C at 2.20 to 2.49", "C116": "H126 1.09, C117 1.40, C115 1.47"}, "bader_charges_e": {"O106": -1.47, "H107": 0.46, "Mo110": 1.28, "C116": -0.15, "sum over the atoms from the gas": 0.2}, "gap_eV": {"r²SCAN+rVV10": 1.96, "HSE06-D3(BJ)": 2.8}, "dipole_e_Å": -0.03, "other_bonds_since_the_reactants": "Mo110–C117 parted"}, {"state": "the path's end", "is": "a minimum", "energy_eV": -0.58, "lengths_Å": {"H107–C116": 1.09, "Mo110–O106": 2.11, "O106–H107": 2.4, "Mo110–C116": 2.93}, "bonded_neighbours_Å": {"O106": "Si71 1.56, Mo110 2.11", "H107": "C116 1.09", "Mo110": "O106 2.11, 11 C at 2.23 to 2.44", "C116": "H107 1.09, H126 1.10, C115 1.50, C117 1.50"}, "bader_charges_e": {"O106": -1.53, "H107": 0.03, "Mo110": 1.44, "C116": 0.1, "sum over the atoms from the gas": 0.73}, "gap_eV": {"r²SCAN+rVV10": 2.43, "HSE06-D3(BJ)": 3.24}, "dipole_e_Å": 0.5}], "vibrations_at_its_top": {"method": "r²SCAN+rVV10, harmonic, with imaginary wavenumbers written as negative", "moving_atoms": "C16H20Mo", "zero_point_energy_less_the_reactants_eV": -0.01, "wavenumbers_per_cm": [3167, 3166, 3163, 3154, 3146, 3144, 3138, 3132, 3130, 3115, 3099, 3097, 3094, 3085, 3067, 3061, 3026, 3019, 3017, 3011, 1560, 1517, 1509, 1498, 1496, 1489, 1488, 1481, 1477, 1476, 1468, 1457, 1418, 1415, 1411, 1391, 1387, 1380, 1340, 1328, 1327, 1323, 1266, 1260, 1214, 1211, 1156, 1147, 1142, 1134, 1092, 1084, 1069, 1067, 1034, 1015, 1008, 998, 995, 978, 967, 963, 938, 921, 897, 892, 868, 851, 832, 824, 805, 802, 792, 772, 764, 739, 679, 650, 622, 600, 571, 554, 503, 480, 457, 441, 407, 403, 360, 353, 336, 295, 280, 268, 234, 221, 218, 200, 156, 149, 110, 102, 83, 77, 66, 51, 37, 28, 22, 14, -87]}, "positions_Å": {"saddle 1": "Si71 10.32 0.72 14.50; O106 11.15 0.95 15.87; H107 12.11 1.11 15.86; Mo110 11.71 -0.23 18.32; C111 15.98 -1.50 19.93; C112 14.48 -1.70 19.74; C113 13.89 -0.57 18.95; C114 13.41 0.61 19.56; C115 13.02 1.69 18.72; C116 13.53 1.80 17.38; C117 13.99 0.65 16.77; C118 13.93 -0.57 17.53; H119 16.42 -2.33 20.49; H120 16.49 -1.44 18.96; H121 16.19 -0.58 20.47; H122 13.99 -1.78 20.71; H123 14.30 -2.63 19.21; H124 13.34 0.68 20.64; H125 12.57 2.57 19.17; H126 13.54 2.75 16.87; H127 14.41 0.66 15.77; H128 14.22 -1.50 17.04; C129 10.52 -4.74 19.01; C130 11.59 -3.67 18.82; C131 10.99 -2.29 18.84; C132 10.98 -1.51 20.02; C133 10.39 -0.22 20.06; C134 9.61 0.23 18.95; C135 9.49 -0.62 17.83; C136 10.23 -1.82 17.71; H137 10.96 -5.74 19.09; H138 9.94 -4.56 19.92; H139 9.82 -4.74 18.17; H140 12.11 -3.83 17.88; H141 12.33 -3.75 19.62; H142 11.59 -1.83 20.86; H143 10.46 0.39 20.96; H144 9.07 1.17 19.00; H145 8.96 -0.25 16.96; H146 10.18 -2.43 16.81", "the path's end": "Si71 10.35 0.73 14.59; O106 11.15 0.96 15.91; H107 13.09 2.28 15.37; Mo110 11.97 0.19 17.69; C111 16.28 0.17 19.80; C112 14.80 -0.25 19.78; C113 14.12 0.35 18.58; C114 13.53 1.65 18.65; C115 13.15 2.32 17.50; C116 13.75 1.96 16.18; C117 13.81 0.46 16.18; C118 14.22 -0.26 17.29; H119 16.79 -0.25 20.66; H120 16.79 -0.17 18.90; H121 16.37 1.26 19.85; H122 14.31 0.09 20.70; H123 14.74 -1.34 19.75; H124 13.29 2.05 19.63; H125 12.58 3.24 17.61; H126 14.73 2.43 16.00; H127 13.71 -0.07 15.24; H128 14.53 -1.29 17.22; C129 11.80 -4.37 18.92; C130 12.57 -3.12 18.47; C131 11.70 -1.90 18.50; C132 11.71 -1.03 19.62; C133 10.94 0.16 19.67; C134 9.92 0.35 18.68; C135 9.79 -0.62 17.67; C136 10.71 -1.69 17.49; H137 12.44 -5.25 18.91; H138 11.40 -4.24 19.93; H139 10.95 -4.55 18.25; H140 12.94 -3.28 17.46; H141 13.43 -2.97 19.12; H142 12.49 -1.17 20.37; H143 11.04 0.85 20.49; H144 9.27 1.21 18.71; H145 9.10 -0.41 16.86; H146 10.62 -2.37 16.66"}, "notes_on_the_results": {"doubts": ["At saddle 1 none of the step's own bonds is clearly forming or breaking: each is either well beyond a bond's length or little changed by the unstable mode, in which H126 moves most. So it's either a very loose saddle or that of another motion on the way, such as a group's turning. Values that rest on it are this path's, and a better path may lie lower."]}}, {"sort": "loss of its PhEt to the gas", "equation": "Mo(PhEt)₂ → Mo(PhEt)* + PhEt", "outcome": "All the structures that it had calculated, on any proposed path, were then linked to their near neighbours. The top that is given is the highest structure on the lowest such chain from the whole molecule to a product of this sort, perhaps at another site. That product lies at about +1.5 eV in r²SCAN+rVV10, but the products that are given are the first search's. Any doubts or notes on a saddle or a path are the first search's.", "doubts": ["Its top is the highest structure on the lowest way through all that DFT's search calculated, and may be no true saddle.", "Some of these results are doubtful; see the notes after them."], "values": [{"quantity": "barrier, from the bound molecule to the approximate top", "eV": {"r²SCAN+rVV10": 2.41, "HSE06-D3(BJ)": 2.34, "optB88-vdW": 2.28, "rev-vdW-DF2": 2.46, "ωB97M-V": 2.38}, "agreement": "The slab's 5 methods with dispersion span 0.18 eV, or 7% of r²SCAN+rVV10's value."}, {"quantity": "energy of the approximate top, from the reactants apart", "eV": {"r²SCAN+rVV10": 1.51, "HSE06-D3(BJ)": 1.34, "optB88-vdW": 1.18, "rev-vdW-DF2": 1.66, "ωB97M-V": 1.39}, "agreement": "The slab's 5 methods with dispersion agree on the sign, and span 0.48 eV, or 32% of r²SCAN+rVV10's value."}, {"quantity": "reaction energy with all the products on the surface, from the reactants apart", "eV": {"r²SCAN+rVV10": 1.47, "HSE06-D3(BJ)": 1.33, "optB88-vdW": 1.21, "rev-vdW-DF2": 1.61, "ωB97M-V": 1.36}, "agreement": "The slab's 5 methods with dispersion agree on the sign, and span 0.40 eV, or 27% of r²SCAN+rVV10's value."}, {"quantity": "reaction energy with the by-product in the gas, from the reactants apart", "eV": {"r²SCAN+rVV10": 2.22, "HSE06-D3(BJ)": 2.13, "optB88-vdW": 2.04, "rev-vdW-DF2": 2.24, "ωB97M-V": 2.18}, "agreement": "The slab's 5 methods with dispersion agree on the sign, and span 0.20 eV, or 9% of r²SCAN+rVV10's value."}, {"quantity": "desorption energy of the by-product, which includes the surface's relaxation afterwards, with no barrier searched for", "eV": {"r²SCAN+rVV10": 0.75, "HSE06-D3(BJ)": 0.8, "optB88-vdW": 0.83, "rev-vdW-DF2": 0.63, "ωB97M-V": 0.82}, "agreement": "The slab's 5 methods with dispersion agree on the sign, and span 0.20 eV, or 27% of r²SCAN+rVV10's value."}], "notes": ["Where two minima follow each other on the path, the saddle between them wasn't located. They can differ in conformation or in bonding."], "states": [{"state": "the approximate top", "lengths_Å": {"Mo110–O73": 2.47, "Mo110–C113": 3.17, "Mo110–C114": 3.81, "Mo110–C115": 4.92, "Mo110–C116": 5.43, "Mo110–C117": 4.98, "Mo110–C118": 3.89}, "bonded_neighbours_Å": {"O73": "Si75 1.63, Si67 1.64, Mo110 2.47", "Mo110": "H123 1.91, C132 2.15, C134 2.16, C133 2.18, C135 2.18, C131 2.19, C136 2.21, C112 2.62, O73 2.47", "C113": "C114 1.40, C118 1.40, C112 1.50", "C114": "H124 1.09, C115 1.39, C113 1.40", "C115": "H125 1.09, C114 1.39, C116 1.39", "C116": "H126 1.08, C115 1.39, C117 1.39", "C117": "H127 1.08, C118 1.39, C116 1.39", "C118": "H128 1.08, C117 1.39, C113 1.40"}, "bader_charges_e": {"O73": -1.68, "Mo110": 1.03, "C113": -0.04, "C114": -0.02, "C115": -0.03, "C116": -0.02, "C117": -0.01, "C118": -0.03}, "gap_eV": {"r²SCAN+rVV10": 1.49, "HSE06-D3(BJ)": 2.25}, "dipole_e_Å": -0.39}, {"state": "the path's end", "is": "a minimum", "energy_eV": 1.47, "lengths_Å": {"Mo110–O80": 2.38, "Mo110–C131": 3.95, "Mo110–C132": 4.64, "Mo110–C133": 5.85, "Mo110–C134": 6.44, "Mo110–C135": 5.96, "Mo110–C136": 4.76}, "bonded_neighbours_Å": {"O80": "Si75 1.64, Si79 1.68, Mo110 2.38", "Mo110": "H92 1.90, H141 2.08, C115 2.19, C117 2.20, C116 2.21, C118 2.21, C113 2.22, C114 2.23, C90 2.55, O80 2.38", "C131": "C136 1.39, C132 1.40, C130 1.50", "C132": "H142 1.08, C133 1.39, C131 1.40", "C133": "H143 1.08, C132 1.39, C134 1.39", "C134": "H144 1.08, C135 1.39, C133 1.39", "C135": "H145 1.08, C134 1.39, C136 1.39", "C136": "H146 1.09, C135 1.39, C131 1.39"}, "bader_charges_e": {"O80": -1.68, "Mo110": 0.92, "C131": 0.0, "C132": -0.02, "C133": -0.01, "C134": -0.04, "C135": -0.04, "C136": -0.02}, "gap_eV": {"r²SCAN+rVV10": 1.8, "HSE06-D3(BJ)": 2.58}, "dipole_e_Å": -0.08, "other_bonds_since_the_reactants": "C90–Mo110, H92–Mo110 and Mo110–H141 formed"}, {"state": "the surface after the step", "is": "a minimum", "lengths_Å": {"Mo110–O80": 2.41}, "bonded_neighbours_Å": {"O80": "Si75 1.65, Si79 1.69, Mo110 2.41", "Mo110": "H92 1.86, C116 2.18, C115 2.19, C113 2.20, C118 2.21, C117 2.21, C114 2.24, C90 2.34, O80 2.41"}, "bader_charges_e": {"O80": -1.68, "Mo110": 0.94}, "gap_eV": {"r²SCAN+rVV10": 1.82, "HSE06-D3(BJ)": 2.52}, "band_edges_from_the_vacuum_eV": {"r²SCAN+rVV10": {"highest_filled": -3.49, "lowest_empty": -1.68}, "HSE06-D3(BJ)": {"highest_filled": -3.98, "lowest_empty": -1.47}}, "dipole_e_Å": -0.31, "other_bonds_since_the_reactants": "C90–Mo110 and H92–Mo110 formed"}], "notes_on_the_results": {"doubts": ["Mo110–C135 and Mo110–C136 parted between the path's start and intermediate 1, where no saddle was located, so the saddles given are those of other parts of the step.", "Intermediate 1 lies 1.36 eV above the path's start. No path up to it was converged, so a higher saddle may lie there.", "At saddle 3 none of the step's own bonds is clearly forming or breaking: each is either well beyond a bond's length or little changed by the unstable mode, in which Mo110 moves most. So it's either a very loose saddle or that of another motion on the way, such as a group's turning. Values that rest on it are this path's, and a better path may lie lower."]}}], "rates": {"about": "Rates are by transition-state theory, from each named method's energies on r²SCAN+rVV10's structures, with a value for each temperature. The spread is the range of the methods' logarithms. rev-vdW-DF2 and optB88-vdW are close kin, so their agreement shows little. Gases are ideal, with their translation, rigid rotation, symmetry number and spin. Calculated vibrations are r²SCAN+rVV10's harmonic ones, of the whole molecule and of the surface's light atoms that it engages. A small imaginary one counts as real, and any under 50 cm⁻¹ is raised to that. Every site is taken to cover 0.2 nm², to match the calculated one, to ignore its neighbours and to trap each molecule that strikes it while it's empty. Desorption follows from that by detailed balance. “At once” marks a constant over kT/h, about 10¹³ s⁻¹, where this theory fails and no spread is given. A reaction's rate is how fast an unreacted site is converted for good, if that were its only reaction. A product can fall back until its by-product leaves, or until a further step uses it up, which is assumed to take a second. Only the time that a site spends unreacted is counted, so a rate can exceed that step's. The rate includes the wait for a molecule, so it can't exceed the collisions, and methods that all reach that limit may still differ on the barrier. Tunnelling, other conformers and a weakly bound molecule's free gliding are left out, so the spread isn't the whole error. These are single steps on an ideal face, and not rates of growth.", "celsius": [150, 250, 350, 450], "gas_pressure_Pa": 10, "log10_collisions_with_a_site_per_second": [4.2, 4.1, 4.1, 4.0], "the_whole_molecule": {"vibrations": "calculated", "entropy_of_adsorption_J_per_mol_K_at_250_C_and_1_bar": -199, "desorption": {"log10_prefactor_per_second_at_250_C": 18.3, "arrhenius_activation_energy_eV_at_250_C": {"r²SCAN+rVV10": 0.77, "rev-vdW-DF2": 0.67, "optB88-vdW": 0.97, "HSE06-D3(BJ)": 0.87, "ωB97M-V": 0.86}, "log10_rate_constant_per_second": {"r²SCAN+rVV10": [9.1, 10.9, 12.1, 12.9], "rev-vdW-DF2": [10.3, 11.8, 12.8, "at once"], "optB88-vdW": [6.7, 8.9, 10.4, 11.5], "HSE06-D3(BJ)": [8.0, 10.0, 11.3, 12.2], "ωB97M-V": [8.0, 10.0, 11.3, 12.3], "spread": [3.6, 2.9, 2.4, null]}}, "log10_share_of_sites_taken_if_it_did_not_react": {"r²SCAN+rVV10": [-5.0, -6.8, -8.0, -8.8], "rev-vdW-DF2": [-6.1, -7.7, -8.8, -9.5], "optB88-vdW": [-2.5, -4.8, -6.3, -7.4], "HSE06-D3(BJ)": [-3.8, -5.8, -7.2, -8.2], "ωB97M-V": [-3.9, -5.9, -7.3, -8.2], "spread": [3.6, 2.9, 2.5, 2.1]}}, "reactions": [{"equation": "O–H* + Mo(PhEt)₂ → O–Mo(PhEt)(PhEt·H)*", "note": "By r²SCAN+rVV10 at 150 °C its product mostly falls back, so its rate rests on the assumed further step, and would be higher if that is quicker.", "vibrations": "calculated", "over_its_transition_state_from_the_bound_molecule": {"log10_prefactor_per_second_at_250_C": 12.9, "arrhenius_activation_energy_eV_at_250_C": {"r²SCAN+rVV10": 1.42, "rev-vdW-DF2": 1.37, "optB88-vdW": 1.32, "HSE06-D3(BJ)": 1.54, "ωB97M-V": 1.69}, "log10_rate_constant_per_second": {"r²SCAN+rVV10": [-4.0, -0.8, 1.4, 3.0], "rev-vdW-DF2": [-3.4, -0.3, 1.8, 3.4], "optB88-vdW": [-2.8, 0.2, 2.3, 3.7], "HSE06-D3(BJ)": [-5.4, -1.9, 0.5, 2.2], "ωB97M-V": [-7.2, -3.4, -0.8, 1.1], "spread": [4.4, 3.6, 3.1, 2.6]}}, "log10_reverse_rate_constant_per_second": {"r²SCAN+rVV10": [0.9, 3.4, 5.1, 6.4], "rev-vdW-DF2": [1.7, 4.0, 5.6, 6.8], "optB88-vdW": [0.9, 3.4, 5.1, 6.3], "HSE06-D3(BJ)": [1.7, 4.0, 5.6, 6.8], "ωB97M-V": [-1.1, 1.7, 3.7, 5.1], "spread": [2.8, 2.3, 1.9, 1.7]}, "log10_rate_of_first_reaching_its_product_per_site_per_second": {"r²SCAN+rVV10": [-9.0, -7.6, -6.6, -5.8], "rev-vdW-DF2": [-9.5, -8.0, -6.9, -6.1], "optB88-vdW": [-5.3, -4.6, -4.1, -3.7], "HSE06-D3(BJ)": [-9.2, -7.8, -6.7, -6.0], "ωB97M-V": [-11.1, -9.3, -8.0, -7.1], "spread": [5.8, 4.7, 3.9, 3.4]}, "log10_rate_per_site_per_second_if_it_were_the_only_reaction": {"r²SCAN+rVV10": [-10.0, -11.0, -11.7, -12.2], "rev-vdW-DF2": [-11.2, -12.0, -12.5, -12.9], "optB88-vdW": [-6.2, -7.9, -9.1, -10.0], "HSE06-D3(BJ)": [-10.9, -11.8, -12.4, -12.8], "ωB97M-V": [-11.1, -11.0, -11.7, -12.2], "spread": [5.0, 4.1, 3.4, 2.9]}}, {"equation": "Mo(PhEt)₂ → Mo(PhEt)* + PhEt", "note": "An approximate top stands in for its transition state, so its rate is rough.", "vibrations": "calculated", "over_its_transition_state_from_the_bound_molecule": {"log10_prefactor_per_second_at_250_C": 13.3, "arrhenius_activation_energy_eV_at_250_C": {"r²SCAN+rVV10": 2.36, "rev-vdW-DF2": 2.42, "optB88-vdW": 2.24, "HSE06-D3(BJ)": 2.3, "ωB97M-V": 2.34}, "log10_rate_constant_per_second": {"r²SCAN+rVV10": [-14.8, -9.4, -5.8, -3.1], "rev-vdW-DF2": [-15.5, -10.0, -6.2, -3.5], "optB88-vdW": [-13.4, -8.3, -4.8, -2.3], "HSE06-D3(BJ)": [-14.0, -8.8, -5.2, -2.7], "ωB97M-V": [-14.5, -9.2, -5.6, -3.0], "spread": [2.1, 1.7, 1.4, 1.2]}}, "log10_reverse_rate_constant_per_second": {"r²SCAN+rVV10": [12.1, 12.2, 12.3, 12.4], "rev-vdW-DF2": [11.9, 12.1, 12.2, 12.3], "optB88-vdW": [12.9, 12.8, 12.8, 12.8], "HSE06-D3(BJ)": [12.4, 12.5, 12.5, 12.6], "ωB97M-V": [12.2, 12.3, 12.3, 12.4], "spread": [1.0, 0.7, 0.6, 0.5]}, "desorption_of_its_by_product": {"log10_prefactor_per_second_at_250_C": 17.8, "arrhenius_activation_energy_eV_at_250_C": {"r²SCAN+rVV10": 0.63, "rev-vdW-DF2": 0.52, "optB88-vdW": 0.72, "HSE06-D3(BJ)": 0.68, "ωB97M-V": 0.7}, "log10_rate_constant_per_second": {"r²SCAN+rVV10": [10.3, 11.7, 12.7, "at once"], "rev-vdW-DF2": [11.6, 12.8, "at once", "at once"], "optB88-vdW": [9.2, 10.9, 12.0, 12.7], "HSE06-D3(BJ)": [9.6, 11.2, 12.2, 13.0], "ωB97M-V": [9.4, 11.0, 12.1, 12.8], "spread": [2.4, 1.9, null, null]}}, "log10_chance_that_a_colliding_molecule_reacts_before_it_leaves": {"r²SCAN+rVV10": [-25.8, -21.0, -18.0, -16.1], "rev-vdW-DF2": [-26.3, -21.9, -19.1, -17.1], "optB88-vdW": [-23.7, -19.2, -16.1, -14.1], "HSE06-D3(BJ)": [-24.8, -20.1, -17.0, -15.0], "ωB97M-V": [-25.4, -20.5, -17.4, -15.4], "spread": [2.6, 2.7, 3.0, 3.0]}, "log10_rate_per_site_per_second_if_it_were_the_only_reaction": {"r²SCAN+rVV10": [-21.6, -16.8, -13.9, -12.0], "rev-vdW-DF2": [-22.1, -17.8, -15.0, -13.1], "optB88-vdW": [-19.5, -15.0, -12.0, -10.0], "HSE06-D3(BJ)": [-20.6, -15.9, -12.9, -11.0], "ωB97M-V": [-21.2, -16.4, -13.3, -11.3], "spread": [2.6, 2.8, 3.0, 3.1]}}]}, "run_times": ["placing of the adsorbate's starts, by geometry alone: 7 s on 4 vCPUs (AMD EPYC).", "relaxations with a learned potential, and not DFT, 2 runs (146 atoms): 5 to 52 s each on one shared H100.", "anneals by molecular dynamics, and relaxations with a learned potential, and not DFT, 4 runs (128 to 146 atoms): 41 to 65 s each on one shared H100.", "search for poses with the learned potential PET-MAD-S 1.6.0 and D3 (146 atoms): 2,753 s on 16 vCPUs (AMD EPYC).", "r²SCAN+rVV10 relaxation, with the learned potential PET-MAD choosing the steps, 15 runs (109 to 146 atoms): 38 to 628 s each on 16 vCPUs (AMD EPYC, Intel Xeon).", "r²SCAN+rVV10 single point, with a search for lower electronic states, 28 runs (109 to 146 atoms): 52 to 569 s each on 16 vCPUs (AMD EPYC, Intel Xeon).", "r²SCAN+rVV10 relaxation of a molecule in the DFT code, with the learned potential PET-MAD choosing the steps, 2 runs (37 atoms): 103 to 442 s each on 16 vCPUs (AMD EPYC).", "r²SCAN+rVV10 single point of a molecule in the DFT code, with a search for lower electronic states (37 atoms): 60 s on 16 vCPUs (AMD EPYC).", "search for the step's paths with the learned potential PET-MAD and D3(BJ), 2 runs (146 atoms): 5,128 to 8,421 s each on 16 vCPUs (AMD EPYC).", "first guesses at the step's saddles with the learned potential PET-MAD and D3(BJ), 2 runs (146 atoms): 801 to 942 s each on 16 vCPUs (AMD EPYC).", "searches for saddles and their ends with a learned potential, and not DFT, 6 runs (146 atoms): 28 to 559 s each on one shared H100.", "turning groups about their bonds, with no energies, 2 runs: 2 to 3 s each on 4 vCPUs (Intel Xeon).", "checks of the proposed structures with the learned potential PET-MAD and D3(BJ), 2 runs (146 atoms): 563 to 611 s each on 8 vCPUs (AMD EPYC).", "r²SCAN+rVV10 search for saddles and their ends in the DFT code, with the learned potential PET-MAD choosing the steps, 3 runs (146 atoms): 911 to 13,522 s each on 32 vCPUs (Intel Xeon).", "r²SCAN+rVV10 search for saddles and their ends in the DFT code, with the learned potential PET-MAD choosing the steps, 4 runs (146 atoms): 1,482 to 2,956 s each on 16 vCPUs (AMD EPYC, Intel Xeon).", "rev-vdW-DF2 single point of a molecule in the DFT code, with a search for lower electronic states (37 atoms): 53 s on 16 vCPUs (AMD EPYC).", "optB88-vdW single point of a molecule in the DFT code, with a search for lower electronic states (37 atoms): 33 s on 16 vCPUs (AMD EPYC).", "HSE06-D3(BJ) single point of a molecule in the DFT code, with a search for lower electronic states (37 atoms): 13 s on one H200.", "ωB97M-V single point of a molecule in the DFT code, with a search for lower electronic states (37 atoms): 24 s on one H200.", "rev-vdW-DF2 single point, with a search for lower electronic states, 3 runs (109 to 146 atoms): 49 to 61 s each on 16 vCPUs (AMD EPYC).", "optB88-vdW single point, with a search for lower electronic states, 3 runs (109 to 146 atoms): 37 to 59 s each on 16 vCPUs (AMD EPYC).", "HSE06-D3(BJ) single point, with a search for lower electronic states (109 atoms): 16 s on one H200.", "ωB97M-V single point, with a search for lower electronic states (109 atoms): 30 s on one H200.", "rev-vdW-DF2 single points on 4 structures in the DFT code, with a search for lower electronic states, 2 runs (146 atoms): 232 to 546 s each on 16 vCPUs (AMD EPYC, Intel Xeon).", "optB88-vdW single points on 4 structures in the DFT code, with a search for lower electronic states, 2 runs (146 atoms): 245 to 365 s each on 16 vCPUs (AMD EPYC, Intel Xeon).", "HSE06-D3(BJ) single points on 4 structures in the DFT code, with a search for lower electronic states, 2 runs (146 atoms): 1,025 to 2,085 s each on 16 vCPUs (AMD EPYC, Intel Xeon).", "a run of the DFT code that needed more memory (146 atoms): 2,761 s on 16 vCPUs (AMD EPYC).", "ωB97M-V single points on 4 structures in the DFT code, with a search for lower electronic states (146 atoms): 7,974 s on 32 vCPUs (Intel Xeon).", "r²SCAN+rVV10 relaxation of a molecule in the DFT code, with the learned potential PET-MAD choosing the steps (18 atoms): 76 s on 8 vCPUs (Intel Xeon).", "r²SCAN+rVV10 single point of a molecule in the DFT code, with a search for lower electronic states (18 atoms): 87 s on 8 vCPUs (Intel Xeon).", "rev-vdW-DF2 single point of a molecule in the DFT code, with a search for lower electronic states (18 atoms): 61 s on 8 vCPUs (Intel Xeon).", "optB88-vdW single point of a molecule in the DFT code, with a search for lower electronic states (18 atoms): 60 s on 8 vCPUs (Intel Xeon).", "HSE06-D3(BJ) single point of a molecule in the DFT code, with a search for lower electronic states (18 atoms): 102 s on 8 vCPUs (Intel Xeon).", "ωB97M-V single point of a molecule in the DFT code, with a search for lower electronic states (18 atoms): 240 s on 8 vCPUs (Intel Xeon).", "rev-vdW-DF2 single points on 6 structures in the DFT code, with a search for lower electronic states (146 atoms): 476 s on 16 vCPUs (Intel Xeon).", "optB88-vdW single points on 6 structures in the DFT code, with a search for lower electronic states (146 atoms): 290 s on 16 vCPUs (AMD EPYC).", "HSE06-D3(BJ) single points on 6 structures in the DFT code, with a search for lower electronic states (146 atoms): 3,041 s on 16 vCPUs (Intel Xeon).", "ωB97M-V single points on 6 structures in the DFT code, with a search for lower electronic states (146 atoms): 4,684 s on 16 vCPUs (AMD EPYC).", "ωB97M-V single points on 4 structures in the DFT code, with a search for lower electronic states (146 atoms): 5,532 s on 16 vCPUs (Intel Xeon).", "r²SCAN+rVV10 force constants by finite differences in the DFT code, 26 runs (37 to 146 atoms): 116 to 2,979 s each on 16 vCPUs (AMD EPYC, Intel Xeon).", "HSE06-D3(BJ) single point, with a search for lower electronic states, 2 runs (146 atoms): 355 to 622 s each on 16 vCPUs (Intel Xeon).", "ωB97M-V single point, with a search for lower electronic states, 2 runs (146 atoms): 1,148 to 1,561 s each on 16 vCPUs (AMD EPYC, Intel Xeon).", "r²SCAN+rVV10 force constants by finite differences in the DFT code (18 atoms): 1,330 s on 8 vCPUs (Intel Xeon)."]}